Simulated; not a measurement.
{"formula": "Hf2TiNi2Pd2As4", "space_group": "Pm", "property": "Bader charges", "method": {"name": "r²SCAN, with Bader's analysis of the density", "program": "our DFT code", "known_error": "In our tests on over 100 crystals, our DFT code's and VASP's mean charges of an element differed by 0.01 e in the median, and by about 0.3 e at most, in perchlorates, where our DFT code's match a calculation with all the electrons."}, "notes": ["Sites are numbered by element in the order of the structure's list, and are given only where an element's atoms differ by 0.05 e or more.", "A Bader charge is not an oxidation state: in a salt it's usually smaller, and in an alloy it also counts how the atoms share the space.", "Our own script averages the atoms' charges, and gives any maximum of the density on a bond between two like atoms of a non-metal or metalloid to those atoms.", "Electrons between the atoms, as in an electride, count as an atom's unless the density has a maximum there.", "The values leave out spin–orbit coupling."], "caution": "The crystal's structure or ground state is in some doubt; see the notes after the results.", "values": {"mean_charges_e": {"Hf": 1.71, "Ti": 1.45, "Ni": -0.12, "Pd": -0.63, "As": -0.84}, "charges_of_unlike_sites_e": {"Ni1": -0.08, "Ni2": -0.16, "As1": -0.69, "As2": -0.82, "As3": -1.08, "As4": -0.79}, "mean_basin_volumes_Å3": {"Hf": 13.4, "Ti": 10.5, "Ni": 12.9, "Pd": 17.5, "As": 20.3}}, "structure": {"cell": {"a": 6.4, "b": 3.809, "c": 7.356, "beta": 89.9}, "sites": [["Hf", "1a", 0, 0, 0], ["Hf", "1b", 0.0719, 0.5, 0.6226], ["Ti", "1a", 0.507, 0, 0.1419], ["Ni", "1a", 0.3957, 0, 0.7598], ["Ni", "1a", 0.9113, 0, 0.3709], ["Pd", "1b", 0.1733, 0.5, 0.2522], ["Pd", "1b", 0.6902, 0.5, 0.8816], ["As", "1a", 0.3216, 0, 0.4477], ["As", "1a", 0.774, 0, 0.6698], ["As", "1b", 0.2996, 0.5, 0.9324], ["As", "1b", 0.7657, 0.5, 0.2252]], "relaxed_in": "r²SCAN", "starting_structure": "a calculated one from the Open Quantum Materials Database"}, "ground_state": {"method": "r²SCAN", "program": "our DFT code", "energy_above_hull_meV_per_atom": 28, "magnetic_order": "none"}, "notes_on_the_results": {"notes": ["The remaining notes are on the crystal's structure and ground state.", "The ground state's bands, in r²SCAN, touch or overlap only slightly, and that functional can close a real gap."]}, "run_times": {"this_property": ["Our DFT code, r²SCAN single point with Bader charges (11 atoms, 480 k-points): 53 s on 16 vCPUs (Intel Xeon)."]}}